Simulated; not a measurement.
{"formula": "Ca4In3Ge", "space_group": "P4/mmm", "property": "relaxed structure and formation energy", "method": {"name": "r²SCAN", "program": "dft", "known_error": "On alloys and other crystals with few anions or none in our tests, it missed measured formation enthalpies by 0.05 eV per atom and volumes by 1.5% on average. Its competing phases and elements may have used any of our builds. Put on one zero, their energies agreed within 0.13 meV per atom in nine of ten, but about one magnetic run in fifty ended in another state."}, "notes": ["A learned potential took the relaxation's first steps, and DFT finished it. No distortion of lower symmetry was looked for, except any that an order of spins or orbitals brings, so the crystal may be unstable against one.", "The hull is built from a list of measured and predicted phases of these elements, in the same method. Most of those were relaxed by a learned potential and then loosely by DFT, which in a few left the potential's cell as it was.", "The states at the Fermi level are averaged over about 0.1 eV.", "A label such as Ca1 counts that element's sites, in the structure's order.", "The formation energy is relative to fcc Ca, tetragonal In and diamond Ge.", "Our list of phases has no other structure of this formula, so none was compared."], "values": {"formation_energy_eV_per_atom": -0.567, "energy_above_hull_meV_per_atom": 74, "cohesive_energy_eV_per_atom": 2.99, "band_gap_eV": 0.0, "states_at_fermi_level_per_eV_per_atom": 0.43, "unenhanced_sommerfeld_coefficient_mJ_per_K2_per_mol_of_atoms": 1.02, "density_g_per_cm3": 4.42, "volume_Å3_per_atom": 27.13, "magnetic_order": "none", "dimensions_of_bonding": 3, "is_polar": false, "nearest_neighbours_Å": {"Ca–Ge": 3.16, "Ca–In": 3.3}, "neighbours": {"Ca1": "8 In at 3.30 Å and 4 Ca at 3.76 Å", "Ca2": "4 Ge at 3.16 Å, 4 In at 3.35 Å and 5 Ca (1 at 3.43 and 4 at 3.76 Å)", "In1": "8 Ca at 3.30 Å", "In2": "8 Ca (4 at 3.30 and 4 at 3.35 Å)", "Ge": "8 Ca at 3.16 Å [cube]"}, "shortest_distances_of_other_pairs_Å": {"In–In": 3.76, "Ge–Ge": 3.76, "In–Ge": 3.76}, "lowest_mixture_of_other_formulas": [{"formula": "Ca2Ge", "space_group": "Pnma", "share_of_atoms": 0.375, "formation_energy_eV_per_atom": -0.723, "structure_is_from": "the Materials Project"}, {"formula": "CaIn2", "space_group": "P6_3/mmc", "share_of_atoms": 0.375, "formation_energy_eV_per_atom": -0.594, "structure_is_from": "the Materials Project"}, {"formula": "CaIn", "space_group": "I4/mmm", "share_of_atoms": 0.25, "formation_energy_eV_per_atom": -0.586, "structure_is_from": "the Materials Project"}], "energy_above_that_mixture_meV_per_atom": 74}, "structure": {"cell": {"a": 3.759, "c": 15.362}, "sites": [["Ca", "2g", 0, 0, 0.1277], ["Ca", "2g", 0, 0, 0.3884], ["In", "1c", 0.5, 0.5, 0], ["In", "2h", 0.5, 0.5, 0.2552], ["Ge", "1d", 0.5, 0.5, 0.5]], "relaxed_in": "r²SCAN", "before_relaxation": {"source": "a calculated one from the Alexandria database", "space_group": "P4/mmm", "cell": {"a": 3.783, "c": 15.42}, "sites": [["Ca", "2g", 0, 0, 0.1288], ["Ca", "2g", 0, 0, 0.3867], ["In", "1c", 0.5, 0.5, 0], ["In", "2h", 0.5, 0.5, 0.2551], ["Ge", "1d", 0.5, 0.5, 0.5]]}}, "notes_on_the_results": {"notes": ["No moments survive from a start with parallel spins."]}, "run_times": {"relaxation_and_ground_state": ["The learned potential PET-MAD, first guess at the structure, which DFT may not use (8 atoms): 14 s on 4 vCPUs (AMD EPYC).", "r²SCAN single point, 4 runs (8 atoms): from 12 s (196 k-points, light settings) to 19 s (392 k-points) on 4 vCPUs (Intel Xeon), summing to 61 s.", "r²SCAN relaxation (8 atoms, 196 k-points, 4 steps): 20 s on 4 vCPUs (Intel Xeon).", "r²SCAN single point with band energies (8 atoms, 256 k-points, bands at 123 k-points): 5 s on 16 vCPUs (AMD EPYC).", "Together these used 7.7 vCPU-minutes."]}}